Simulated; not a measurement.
{"formula": "BaH4I2O10·2H2O", "space_group": "C2/c", "property": "spin–orbit splittings at the band edges", "method": {"name": "r²SCAN with spin–orbit coupling", "program": "dft", "known_error": "In our tests on 11 semiconductors with no atom heavier than tellurium, r²SCAN's split-off energies were typically 5% under the measured ones (in Carrier and Wei, arXiv:cond-mat/0403409), while its gaps are usually too narrow, and its spin splittings have had only one test against measurement (Sakano et al., arXiv:1205.3005)."}, "notes": ["The bands, and so the gap, were made self-consistent with spin–orbit coupling, with no atom moved.", "The crystal has an inversion, which with time reversal keeps every level twofold, so no band's spins are split.", "Coordinates of k are in the reciprocal axes of the conventional cell.", "The remaining notes are on the crystal's structure and ground state.", "The gap in r²SCAN is typically 20 to 30% too narrow, by our tests."], "structure": {"cell": {"a": 12.757, "b": 7.978, "c": 9.471, "beta": 94.37}, "sites": [["Ba", "4e", 0, 0.063, 0.25], ["H", "8f", 0.0075, 0.284, 0.9641], ["H", "8f", 0.1181, 0.1995, 0.9959], ["H", "8f", 0.1241, 0.502, 0.6042], ["H", "8f", 0.1985, 0.2544, 0.7822], ["I", "8f", 0.2141, 0.3959, 0.3965], ["O", "8f", 0.044, 0.1767, 0.9721], ["O", "8f", 0.1025, 0.44, 0.515], ["O", "8f", 0.1192, 0.3761, 0.2473], ["O", "8f", 0.171, 0.1666, 0.7135], ["O", "8f", 0.1915, 0.1511, 0.4328], ["O", "8f", 0.244, 0.1106, 0.1047]], "relaxed_in": "r²SCAN", "starting_structure": "a calculated one from the Materials Project"}, "values": {"r²SCAN_gap_without_the_coupling_eV": 2.94, "r²SCAN_gap_with_the_coupling_eV": 2.94, "valence_top_at": "near k = (0, 0.17, 0)", "conduction_bottom_at": "Γ", "valence_spin_splitting_meV": 0, "valence_spin_splitting_coefficient_α_eV_Å": 0, "conduction_spin_splitting_meV": 0, "conduction_spin_splitting_coefficient_α_eV_Å": 0}, "ground_state": {"method": "r²SCAN", "program": "dft", "energy_above_hull_meV_per_atom": 48, "magnetic_order": "none"}, "notes_on_the_results": {"notes": ["Without the coupling, neither edge is a threefold level that lies clear of the other bands, so no split-off energy is given."]}, "run_times": {"this_property": ["r²SCAN+SOC single point with band energies (46 atoms, 18 k-points, with a search for the band edges over many further k-points): 24 s on 16 vCPUs (AMD EPYC)."]}}